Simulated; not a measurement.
{"series": "dissociative adsorption, as the reaction changes (crystal: Si; face: (110); cover of the other sites: H; at two bonded surface atoms (bare Si and bare Si))", "what_changes": "the reaction", "about": "These values are gathered from the members' own records, and the series may have further members that aren't given here. A pair of members is compared in the methods that have both. The methods disagree on it if two put it in opposite orders, each by more than any stated margin, and it's otherwise too close to tell if one is within that margin. Signs are counted likewise. A percentage is null where the mean size is within the margin. Agreement between methods doesn't show that they're right.", "quantities": [{"quantity": "the barrier from the lowest earlier minimum on the surface to the saddle, in eV", "methods_and_checks": [{"for": ["GeH₃SiH₃(g) → GeH₂SiH₃* + H*", "GeH₃SiH₃(g) → GeH₃* + SiH₃*", "Si(SiH₃)₄(g) → Si(SiH₃)₃* + SiH₃*", "SiF₄(g) → SiF₃* + F*", "SiH₂Br₂(g) → SiH₂Br* + Br*", "Si₂Cl₆(g) → Si₂Cl₅* + Cl*", "Si₃H₈(g) → Si₃H₇* + H*"], "about": "Plane-wave PAW DFT on slabs in VASP 6.6.1, with no zero-point terms. A learned potential proposed the structures, r²SCAN+rVV10 converged them, and any other method is a single point on those. This sort of step missed our check against measurements. Against 3 measured activation energies of hydrides' and HCl's sticking on Si(001) and Ge(001), with zero-point terms added and the lowest of our mechanisms for each, r²SCAN+rVV10 was off by 0.33 eV on average (98% of their mean size), and too low in each. On the same structures the error was 0.26 eV (77%) in HSE06-D3(BJ), 0.21 eV (62%) in rev-vdW-DF2, 0.19 eV (57%) in RPBE. An apparent activation energy of sticking is only a rough measure of the saddle's energy from the gas. These checks, and any counts of repeated searches, are from calculations in our DFT code, another code. On our DFT code's structures for 81 cases, VASP's barriers and energies differed from that code's by a mean 0.016 eV in r²SCAN+rVV10 (1.4% of their mean size), by 0.009 eV or less in HSE06-D3(BJ) and RPBE (under 1%), and by 0.031 eV in rev-vdW-DF2 (3%). In the 38 quickest of 64 cases that were repeated whole, r²SCAN+rVV10's values differed by a median 0.013 eV (1%). But three of those searches ended with another path or site, and had values up to fourfold, or 1.5 eV, apart. RPBE has no dispersion term, so can put a state that dispersion binds, as it does a large adsorbed molecule, far too high. The methods' agreement is therefore also counted without it. A value “on a cluster” is a hybrid's on the slab, corrected to the named method on a cluster that is cut from it, and so isn't independent of that hybrid's."}, {"for": ["Si₂Cl₆(g) → SiCl₃* + SiCl₃*"], "about": "Plane-wave PAW DFT on slabs in VASP 6.6.1, with no zero-point terms. A learned potential proposed the structures, r²SCAN+rVV10 converged them, and any other method is a single point on those. This sort of step missed our check against measurements. Against 3 measured activation energies of hydrides' and HCl's sticking on Si(001) and Ge(001), with zero-point terms added and the lowest of our mechanisms for each, r²SCAN+rVV10 was off by 0.33 eV on average (98% of their mean size), and too low in each. On the same structures the error was 0.26 eV (77%) in HSE06-D3(BJ), 0.21 eV (62%) in rev-vdW-DF2, 0.19 eV (57%) in RPBE. An apparent activation energy of sticking is only a rough measure of the saddle's energy from the gas. These checks, and any counts of repeated searches, are from calculations in our DFT code, another code. On our DFT code's structures for 81 cases, VASP's barriers and energies differed from that code's by a mean 0.016 eV in r²SCAN+rVV10 (1.4% of their mean size), by 0.009 eV or less in HSE06-D3(BJ) and RPBE (under 1%), and by 0.031 eV in rev-vdW-DF2 (3%). In the 38 quickest of 64 cases that were repeated whole, r²SCAN+rVV10's values differed by a median 0.013 eV (1%). But three of those searches ended with another path or site, and had values up to fourfold, or 1.5 eV, apart. RPBE has no dispersion term, so can put a state that dispersion binds, as it does a large adsorbed molecule, far too high. The methods' agreement is therefore also counted without it."}], "members": [{"member": "GeH₃SiH₃(g) → GeH₂SiH₃* + H*", "r²SCAN+rVV10": 0.37, "CCSD(T) on a cluster": 0.43, "HSE06-D3(BJ)": 0.36, "rev-vdW-DF2": 0.38, "RPBE": 0.34, "ωB97M-V on a cluster": 0.44}, {"member": "GeH₃SiH₃(g) → GeH₃* + SiH₃*", "note": "Its own record lists a doubt.", "r²SCAN+rVV10": 0.68, "CCSD(T) on a cluster": 0.92, "HSE06-D3(BJ)": 0.7, "rev-vdW-DF2": 0.65, "RPBE": 0.7, "ωB97M-V on a cluster": 0.94}, {"member": "Si(SiH₃)₄(g) → Si(SiH₃)₃* + SiH₃*", "r²SCAN+rVV10": 0.58, "HSE06-D3(BJ)": 0.61, "rev-vdW-DF2": 0.59, "RPBE": 0.83, "ωB97M-V on a cluster": 0.86}, {"member": "SiF₄(g) → SiF₃* + F*", "r²SCAN+rVV10": 0.46, "HSE06-D3(BJ)": 0.54, "rev-vdW-DF2": 0.45, "RPBE": 0.63, "ωB97M-V on a cluster": 0.47}, {"member": "SiH₂Br₂(g) → SiH₂Br* + Br*", "r²SCAN+rVV10": 0.02, "CCSD(T) on a cluster": 0.05, "HSE06-D3(BJ)": 0.0, "rev-vdW-DF2": 0.03, "RPBE": 0.03, "ωB97M-V on a cluster": 0.05}, {"member": "Si₂Cl₆(g) → SiCl₃* + SiCl₃*", "note": "No path was found."}, {"member": "Si₂Cl₆(g) → Si₂Cl₅* + Cl*", "r²SCAN+rVV10": 0.28, "HSE06-D3(BJ)": 0.27, "rev-vdW-DF2": 0.25, "RPBE": 0.55, "ωB97M-V on a cluster": 0.32}, {"member": "Si₃H₈(g) → Si₃H₇* + H*", "r²SCAN+rVV10": 0.4, "CCSD(T) on a cluster": 0.51, "HSE06-D3(BJ)": 0.43, "rev-vdW-DF2": 0.45, "RPBE": 0.36, "ωB97M-V on a cluster": 0.54}], "agreement": {"margin": 0.03, "all methods but CCSD(T) on a cluster and RPBE and ωB97M-V on a cluster": {"on_each_member's_sign": {"agree": 6, "disagree": 0, "too_close_to_tell": 1}, "on_each_pair's_order": {"agree": 19, "disagree": 0, "too_close_to_tell": 2}}, "all methods": {"on_each_member's_sign": {"agree": 6, "disagree": 0, "too_close_to_tell": 1}, "on_each_pair's_order": {"agree": 15, "disagree": 4, "too_close_to_tell": 2}}, "HSE06-D3(BJ) against r²SCAN+rVV10": {"on_each_member's_sign": {"agree": 6, "disagree": 0, "too_close_to_tell": 1}, "on_each_pair's_order": {"agree": 20, "disagree": 0, "too_close_to_tell": 1}, "mean_difference": 0.0171, "mean_absolute_difference_as_percent_of_the_mean_size": 7.2, "mean_absolute_difference_in_changes_between_members_as_percent_of_their_mean_size": 15.7}, "rev-vdW-DF2 against r²SCAN+rVV10": {"on_each_member's_sign": {"agree": 6, "disagree": 0, "too_close_to_tell": 1}, "on_each_pair's_order": {"agree": 19, "disagree": 0, "too_close_to_tell": 2}, "mean_difference": 0.00143, "mean_absolute_difference_as_percent_of_the_mean_size": 5.4, "mean_absolute_difference_in_changes_between_members_as_percent_of_their_mean_size": 12.7}, "RPBE against r²SCAN+rVV10": {"on_each_member's_sign": {"agree": 6, "disagree": 0, "too_close_to_tell": 1}, "on_each_pair's_order": {"agree": 17, "disagree": 3, "too_close_to_tell": 1}, "mean_difference": 0.0929, "mean_absolute_difference_as_percent_of_the_mean_size": 28.3, "mean_absolute_difference_in_changes_between_members_as_percent_of_their_mean_size": 61.8}, "ωB97M-V on a cluster against r²SCAN+rVV10": {"on_each_member's_sign": {"agree": 6, "disagree": 0, "too_close_to_tell": 1}, "on_each_pair's_order": {"agree": 18, "disagree": 1, "too_close_to_tell": 2}, "mean_difference": 0.119, "mean_absolute_difference_as_percent_of_the_mean_size": 29.7, "mean_absolute_difference_in_changes_between_members_as_percent_of_their_mean_size": 51.3}, "CCSD(T) on a cluster against r²SCAN+rVV10": {"on_each_member's_sign": {"agree": 3, "disagree": 0, "too_close_to_tell": 1}, "on_each_pair's_order": {"agree": 5, "disagree": 0, "too_close_to_tell": 1}, "mean_difference": 0.11, "mean_absolute_difference_as_percent_of_the_mean_size": 29.9, "mean_absolute_difference_in_changes_between_members_as_percent_of_their_mean_size": 33.8}}}, {"quantity": "the largest rise on the whole way from the reactants to the products, any desorption included, in eV", "methods_and_checks": [{"for": ["GeH₃SiH₃(g) → GeH₂SiH₃* + H*", "GeH₃SiH₃(g) → GeH₃* + SiH₃*", "Si(SiH₃)₄(g) → Si(SiH₃)₃* + SiH₃*", "SiF₄(g) → SiF₃* + F*", "SiH₂Br₂(g) → SiH₂Br* + Br*", "Si₂Cl₆(g) → Si₂Cl₅* + Cl*", "Si₃H₈(g) → Si₃H₇* + H*"], "about": "Plane-wave PAW DFT on slabs in VASP 6.6.1, with no zero-point terms. A learned potential proposed the structures, r²SCAN+rVV10 converged them, and any other method is a single point on those. This sort of step missed our check against measurements. Against 3 measured activation energies of hydrides' and HCl's sticking on Si(001) and Ge(001), with zero-point terms added and the lowest of our mechanisms for each, r²SCAN+rVV10 was off by 0.33 eV on average (98% of their mean size), and too low in each. On the same structures the error was 0.26 eV (77%) in HSE06-D3(BJ), 0.21 eV (62%) in rev-vdW-DF2, 0.19 eV (57%) in RPBE. An apparent activation energy of sticking is only a rough measure of the saddle's energy from the gas. These checks, and any counts of repeated searches, are from calculations in our DFT code, another code. On our DFT code's structures for 81 cases, VASP's barriers and energies differed from that code's by a mean 0.016 eV in r²SCAN+rVV10 (1.4% of their mean size), by 0.009 eV or less in HSE06-D3(BJ) and RPBE (under 1%), and by 0.031 eV in rev-vdW-DF2 (3%). In the 38 quickest of 64 cases that were repeated whole, r²SCAN+rVV10's values differed by a median 0.013 eV (1%). But three of those searches ended with another path or site, and had values up to fourfold, or 1.5 eV, apart. RPBE has no dispersion term, so can put a state that dispersion binds, as it does a large adsorbed molecule, far too high. The methods' agreement is therefore also counted without it. A value “on a cluster” is a hybrid's on the slab, corrected to the named method on a cluster that is cut from it, and so isn't independent of that hybrid's."}, {"for": ["Si₂Cl₆(g) → SiCl₃* + SiCl₃*"], "about": "Plane-wave PAW DFT on slabs in VASP 6.6.1, with no zero-point terms. A learned potential proposed the structures, r²SCAN+rVV10 converged them, and any other method is a single point on those. This sort of step missed our check against measurements. Against 3 measured activation energies of hydrides' and HCl's sticking on Si(001) and Ge(001), with zero-point terms added and the lowest of our mechanisms for each, r²SCAN+rVV10 was off by 0.33 eV on average (98% of their mean size), and too low in each. On the same structures the error was 0.26 eV (77%) in HSE06-D3(BJ), 0.21 eV (62%) in rev-vdW-DF2, 0.19 eV (57%) in RPBE. An apparent activation energy of sticking is only a rough measure of the saddle's energy from the gas. These checks, and any counts of repeated searches, are from calculations in our DFT code, another code. On our DFT code's structures for 81 cases, VASP's barriers and energies differed from that code's by a mean 0.016 eV in r²SCAN+rVV10 (1.4% of their mean size), by 0.009 eV or less in HSE06-D3(BJ) and RPBE (under 1%), and by 0.031 eV in rev-vdW-DF2 (3%). In the 38 quickest of 64 cases that were repeated whole, r²SCAN+rVV10's values differed by a median 0.013 eV (1%). But three of those searches ended with another path or site, and had values up to fourfold, or 1.5 eV, apart. RPBE has no dispersion term, so can put a state that dispersion binds, as it does a large adsorbed molecule, far too high. The methods' agreement is therefore also counted without it."}], "members": [{"member": "GeH₃SiH₃(g) → GeH₂SiH₃* + H*", "r²SCAN+rVV10": 0.37, "CCSD(T) on a cluster": 0.43, "HSE06-D3(BJ)": 0.36, "rev-vdW-DF2": 0.38, "RPBE": 0.46, "ωB97M-V on a cluster": 0.44}, {"member": "GeH₃SiH₃(g) → GeH₃* + SiH₃*", "note": "Its own record lists a doubt.", "r²SCAN+rVV10": 0.68, "CCSD(T) on a cluster": 0.92, "HSE06-D3(BJ)": 0.7, "rev-vdW-DF2": 0.65, "RPBE": 0.84, "ωB97M-V on a cluster": 0.94}, {"member": "Si(SiH₃)₄(g) → Si(SiH₃)₃* + SiH₃*", "r²SCAN+rVV10": 0.58, "HSE06-D3(BJ)": 0.61, "rev-vdW-DF2": 0.59, "RPBE": 1.2, "ωB97M-V on a cluster": 0.86}, {"member": "SiF₄(g) → SiF₃* + F*", "r²SCAN+rVV10": 0.46, "HSE06-D3(BJ)": 0.54, "rev-vdW-DF2": 0.45, "RPBE": 0.78, "ωB97M-V on a cluster": 0.47}, {"member": "SiH₂Br₂(g) → SiH₂Br* + Br*", "r²SCAN+rVV10": 0.02, "CCSD(T) on a cluster": 0.05, "HSE06-D3(BJ)": 0.0, "rev-vdW-DF2": 0.03, "RPBE": 0.22, "ωB97M-V on a cluster": 0.05}, {"member": "Si₂Cl₆(g) → SiCl₃* + SiCl₃*", "note": "No path was found."}, {"member": "Si₂Cl₆(g) → Si₂Cl₅* + Cl*", "r²SCAN+rVV10": 0.28, "HSE06-D3(BJ)": 0.27, "rev-vdW-DF2": 0.25, "RPBE": 0.81, "ωB97M-V on a cluster": 0.32}, {"member": "Si₃H₈(g) → Si₃H₇* + H*", "r²SCAN+rVV10": 0.4, "CCSD(T) on a cluster": 0.51, "HSE06-D3(BJ)": 0.43, "rev-vdW-DF2": 0.45, "RPBE": 0.6, "ωB97M-V on a cluster": 0.54}], "agreement": {"margin": 0.03, "all methods but CCSD(T) on a cluster and RPBE and ωB97M-V on a cluster": {"on_each_member's_sign": {"agree": 6, "disagree": 0, "too_close_to_tell": 1}, "on_each_pair's_order": {"agree": 19, "disagree": 0, "too_close_to_tell": 2}}, "all methods": {"on_each_member's_sign": {"agree": 6, "disagree": 0, "too_close_to_tell": 1}, "on_each_pair's_order": {"agree": 13, "disagree": 4, "too_close_to_tell": 4}}, "HSE06-D3(BJ) against r²SCAN+rVV10": {"on_each_member's_sign": {"agree": 6, "disagree": 0, "too_close_to_tell": 1}, "on_each_pair's_order": {"agree": 20, "disagree": 0, "too_close_to_tell": 1}, "mean_difference": 0.0171, "mean_absolute_difference_as_percent_of_the_mean_size": 7.2, "mean_absolute_difference_in_changes_between_members_as_percent_of_their_mean_size": 15.7}, "rev-vdW-DF2 against r²SCAN+rVV10": {"on_each_member's_sign": {"agree": 6, "disagree": 0, "too_close_to_tell": 1}, "on_each_pair's_order": {"agree": 19, "disagree": 0, "too_close_to_tell": 2}, "mean_difference": 0.00143, "mean_absolute_difference_as_percent_of_the_mean_size": 5.4, "mean_absolute_difference_in_changes_between_members_as_percent_of_their_mean_size": 12.7}, "RPBE against r²SCAN+rVV10": {"on_each_member's_sign": {"agree": 6, "disagree": 0, "too_close_to_tell": 1}, "on_each_pair's_order": {"agree": 15, "disagree": 3, "too_close_to_tell": 3}, "mean_difference": 0.303, "mean_absolute_difference_as_percent_of_the_mean_size": 76.0, "mean_absolute_difference_in_changes_between_members_as_percent_of_their_mean_size": 91.8}, "ωB97M-V on a cluster against r²SCAN+rVV10": {"on_each_member's_sign": {"agree": 6, "disagree": 0, "too_close_to_tell": 1}, "on_each_pair's_order": {"agree": 18, "disagree": 1, "too_close_to_tell": 2}, "mean_difference": 0.119, "mean_absolute_difference_as_percent_of_the_mean_size": 29.7, "mean_absolute_difference_in_changes_between_members_as_percent_of_their_mean_size": 51.3}, "CCSD(T) on a cluster against r²SCAN+rVV10": {"on_each_member's_sign": {"agree": 3, "disagree": 0, "too_close_to_tell": 1}, "on_each_pair's_order": {"agree": 5, "disagree": 0, "too_close_to_tell": 1}, "mean_difference": 0.11, "mean_absolute_difference_as_percent_of_the_mean_size": 29.9, "mean_absolute_difference_in_changes_between_members_as_percent_of_their_mean_size": 33.8}}}, {"quantity": "the saddle's energy from the gas, in eV", "methods_and_checks": [{"for": ["GeH₃SiH₃(g) → GeH₂SiH₃* + H*", "GeH₃SiH₃(g) → GeH₃* + SiH₃*", "Si(SiH₃)₄(g) → Si(SiH₃)₃* + SiH₃*", "SiF₄(g) → SiF₃* + F*", "SiH₂Br₂(g) → SiH₂Br* + Br*", "Si₂Cl₆(g) → Si₂Cl₅* + Cl*", "Si₃H₈(g) → Si₃H₇* + H*"], "about": "Plane-wave PAW DFT on slabs in VASP 6.6.1, with no zero-point terms. A learned potential proposed the structures, r²SCAN+rVV10 converged them, and any other method is a single point on those. This sort of step missed our check against measurements. Against 3 measured activation energies of hydrides' and HCl's sticking on Si(001) and Ge(001), with zero-point terms added and the lowest of our mechanisms for each, r²SCAN+rVV10 was off by 0.33 eV on average (98% of their mean size), and too low in each. On the same structures the error was 0.26 eV (77%) in HSE06-D3(BJ), 0.21 eV (62%) in rev-vdW-DF2, 0.19 eV (57%) in RPBE. An apparent activation energy of sticking is only a rough measure of the saddle's energy from the gas. These checks, and any counts of repeated searches, are from calculations in our DFT code, another code. On our DFT code's structures for 81 cases, VASP's barriers and energies differed from that code's by a mean 0.016 eV in r²SCAN+rVV10 (1.4% of their mean size), by 0.009 eV or less in HSE06-D3(BJ) and RPBE (under 1%), and by 0.031 eV in rev-vdW-DF2 (3%). In the 38 quickest of 64 cases that were repeated whole, r²SCAN+rVV10's values differed by a median 0.013 eV (1%). But three of those searches ended with another path or site, and had values up to fourfold, or 1.5 eV, apart. RPBE has no dispersion term, so can put a state that dispersion binds, as it does a large adsorbed molecule, far too high. The methods' agreement is therefore also counted without it. A value “on a cluster” is a hybrid's on the slab, corrected to the named method on a cluster that is cut from it, and so isn't independent of that hybrid's."}, {"for": ["Si₂Cl₆(g) → SiCl₃* + SiCl₃*"], "about": "Plane-wave PAW DFT on slabs in VASP 6.6.1, with no zero-point terms. A learned potential proposed the structures, r²SCAN+rVV10 converged them, and any other method is a single point on those. This sort of step missed our check against measurements. Against 3 measured activation energies of hydrides' and HCl's sticking on Si(001) and Ge(001), with zero-point terms added and the lowest of our mechanisms for each, r²SCAN+rVV10 was off by 0.33 eV on average (98% of their mean size), and too low in each. On the same structures the error was 0.26 eV (77%) in HSE06-D3(BJ), 0.21 eV (62%) in rev-vdW-DF2, 0.19 eV (57%) in RPBE. An apparent activation energy of sticking is only a rough measure of the saddle's energy from the gas. These checks, and any counts of repeated searches, are from calculations in our DFT code, another code. On our DFT code's structures for 81 cases, VASP's barriers and energies differed from that code's by a mean 0.016 eV in r²SCAN+rVV10 (1.4% of their mean size), by 0.009 eV or less in HSE06-D3(BJ) and RPBE (under 1%), and by 0.031 eV in rev-vdW-DF2 (3%). In the 38 quickest of 64 cases that were repeated whole, r²SCAN+rVV10's values differed by a median 0.013 eV (1%). But three of those searches ended with another path or site, and had values up to fourfold, or 1.5 eV, apart. RPBE has no dispersion term, so can put a state that dispersion binds, as it does a large adsorbed molecule, far too high. The methods' agreement is therefore also counted without it."}], "members": [{"member": "GeH₃SiH₃(g) → GeH₂SiH₃* + H*", "r²SCAN+rVV10": -0.2, "CCSD(T) on a cluster": -0.08, "HSE06-D3(BJ)": -0.33, "rev-vdW-DF2": -0.16, "RPBE": 0.46, "ωB97M-V on a cluster": -0.15}, {"member": "GeH₃SiH₃(g) → GeH₃* + SiH₃*", "note": "Its own record lists a doubt.", "r²SCAN+rVV10": 0.1, "CCSD(T) on a cluster": 0.37, "HSE06-D3(BJ)": 0.0, "rev-vdW-DF2": 0.1, "RPBE": 0.84, "ωB97M-V on a cluster": 0.32}, {"member": "Si(SiH₃)₄(g) → Si(SiH₃)₃* + SiH₃*", "r²SCAN+rVV10": -0.11, "HSE06-D3(BJ)": -0.34, "rev-vdW-DF2": -0.15, "RPBE": 1.2, "ωB97M-V on a cluster": 0.04}, {"member": "SiF₄(g) → SiF₃* + F*", "r²SCAN+rVV10": 0.2, "HSE06-D3(BJ)": 0.26, "rev-vdW-DF2": 0.22, "RPBE": 0.78, "ωB97M-V on a cluster": 0.19}, {"member": "SiH₂Br₂(g) → SiH₂Br* + Br*", "r²SCAN+rVV10": -0.5, "CCSD(T) on a cluster": -0.47, "HSE06-D3(BJ)": -0.69, "rev-vdW-DF2": -0.52, "RPBE": 0.22, "ωB97M-V on a cluster": -0.57}, {"member": "Si₂Cl₆(g) → SiCl₃* + SiCl₃*", "note": "No path was found."}, {"member": "Si₂Cl₆(g) → Si₂Cl₅* + Cl*", "r²SCAN+rVV10": -0.14, "HSE06-D3(BJ)": -0.33, "rev-vdW-DF2": -0.21, "RPBE": 0.81, "ωB97M-V on a cluster": -0.23}, {"member": "Si₃H₈(g) → Si₃H₇* + H*", "r²SCAN+rVV10": -0.24, "CCSD(T) on a cluster": -0.14, "HSE06-D3(BJ)": -0.41, "rev-vdW-DF2": -0.22, "RPBE": 0.6, "ωB97M-V on a cluster": -0.18}], "agreement": {"margin": 0.03, "all methods but CCSD(T) on a cluster and RPBE and ωB97M-V on a cluster": {"on_each_member's_sign": {"agree": 6, "disagree": 0, "too_close_to_tell": 1}, "on_each_pair's_order": {"agree": 17, "disagree": 1, "too_close_to_tell": 3}}, "all methods": {"on_each_member's_sign": {"agree": 1, "disagree": 5, "too_close_to_tell": 1}, "on_each_pair's_order": {"agree": 11, "disagree": 6, "too_close_to_tell": 4}}, "HSE06-D3(BJ) against r²SCAN+rVV10": {"on_each_member's_sign": {"agree": 6, "disagree": 0, "too_close_to_tell": 1}, "on_each_pair's_order": {"agree": 18, "disagree": 0, "too_close_to_tell": 3}, "mean_difference": -0.136, "mean_absolute_difference_as_percent_of_the_mean_size": 71.8, "mean_absolute_difference_in_changes_between_members_as_percent_of_their_mean_size": 38.7}, "rev-vdW-DF2 against r²SCAN+rVV10": {"on_each_member's_sign": {"agree": 7, "disagree": 0}, "on_each_pair's_order": {"agree": 17, "disagree": 1, "too_close_to_tell": 3}, "mean_difference": -0.00714, "mean_absolute_difference_as_percent_of_the_mean_size": 14.1, "mean_absolute_difference_in_changes_between_members_as_percent_of_their_mean_size": 17.1}, "RPBE against r²SCAN+rVV10": {"on_each_member's_sign": {"agree": 2, "disagree": 5}, "on_each_pair's_order": {"agree": 14, "disagree": 4, "too_close_to_tell": 3}, "mean_difference": 0.829, "mean_absolute_difference_as_percent_of_the_mean_size": 389.3, "mean_absolute_difference_in_changes_between_members_as_percent_of_their_mean_size": 100.7}, "ωB97M-V on a cluster against r²SCAN+rVV10": {"on_each_member's_sign": {"agree": 6, "disagree": 1}, "on_each_pair's_order": {"agree": 16, "disagree": 3, "too_close_to_tell": 2}, "mean_difference": 0.0443, "mean_absolute_difference_as_percent_of_the_mean_size": 43.6, "mean_absolute_difference_in_changes_between_members_as_percent_of_their_mean_size": 50.2}, "CCSD(T) on a cluster against r²SCAN+rVV10": {"on_each_member's_sign": {"agree": 4, "disagree": 0}, "on_each_pair's_order": {"agree": 6, "disagree": 0}, "mean_difference": 0.13, "mean_absolute_difference_as_percent_of_the_mean_size": 50.0, "mean_absolute_difference_in_changes_between_members_as_percent_of_their_mean_size": 40.2}}}, {"quantity": "the adsorption energy, in eV", "methods_and_checks": ["Plane-wave PAW DFT on slabs in VASP 6.6.1, with no zero-point terms. A learned potential proposed the structures, r²SCAN+rVV10 converged them, and any other method is a single point on those. This sort of step missed our check against measurements. Against 3 measured activation energies of hydrides' and HCl's sticking on Si(001) and Ge(001), with zero-point terms added and the lowest of our mechanisms for each, r²SCAN+rVV10 was off by 0.33 eV on average (98% of their mean size), and too low in each. On the same structures the error was 0.26 eV (77%) in HSE06-D3(BJ), 0.21 eV (62%) in rev-vdW-DF2, 0.19 eV (57%) in RPBE. An apparent activation energy of sticking is only a rough measure of the saddle's energy from the gas. These checks, and any counts of repeated searches, are from calculations in our DFT code, another code. On our DFT code's structures for 81 cases, VASP's barriers and energies differed from that code's by a mean 0.016 eV in r²SCAN+rVV10 (1.4% of their mean size), by 0.009 eV or less in HSE06-D3(BJ) and RPBE (under 1%), and by 0.031 eV in rev-vdW-DF2 (3%). In the 38 quickest of 64 cases that were repeated whole, r²SCAN+rVV10's values differed by a median 0.013 eV (1%). But three of those searches ended with another path or site, and had values up to fourfold, or 1.5 eV, apart. RPBE has no dispersion term, so can put a state that dispersion binds, as it does a large adsorbed molecule, far too high. The methods' agreement is therefore also counted without it. A value “on a cluster” is a hybrid's on the slab, corrected to the named method on a cluster that is cut from it, and so isn't independent of that hybrid's."], "members": [{"member": "GeH₃SiH₃(g) → GeH₂SiH₃* + H*", "r²SCAN+rVV10": -0.56, "CCSD(T) on a cluster": -0.52, "HSE06-D3(BJ)": -0.69, "rev-vdW-DF2": -0.55, "RPBE": 0.12, "ωB97M-V on a cluster": -0.6}, {"member": "GeH₃SiH₃(g) → GeH₃* + SiH₃*", "note": "Its own record lists a doubt.", "r²SCAN+rVV10": -0.58, "CCSD(T) on a cluster": -0.55, "HSE06-D3(BJ)": -0.7, "rev-vdW-DF2": -0.55, "RPBE": 0.14, "ωB97M-V on a cluster": -0.62}, {"member": "Si(SiH₃)₄(g) → Si(SiH₃)₃* + SiH₃*", "r²SCAN+rVV10": -0.7, "HSE06-D3(BJ)": -0.95, "rev-vdW-DF2": -0.74, "RPBE": 0.37, "ωB97M-V on a cluster": -0.83}, {"member": "SiF₄(g) → SiF₃* + F*", "r²SCAN+rVV10": -0.26, "HSE06-D3(BJ)": -0.29, "rev-vdW-DF2": -0.23, "RPBE": 0.15, "ωB97M-V on a cluster": -0.28}, {"member": "SiH₂Br₂(g) → SiH₂Br* + Br*", "r²SCAN+rVV10": -0.51, "CCSD(T) on a cluster": -0.52, "HSE06-D3(BJ)": -0.69, "rev-vdW-DF2": -0.54, "RPBE": 0.19, "ωB97M-V on a cluster": -0.62}, {"member": "Si₂Cl₆(g) → Si₂Cl₅* + Cl*", "r²SCAN+rVV10": -0.43, "HSE06-D3(BJ)": -0.6, "rev-vdW-DF2": -0.45, "RPBE": 0.25, "ωB97M-V on a cluster": -0.55}, {"member": "Si₃H₈(g) → Si₃H₇* + H*", "r²SCAN+rVV10": -0.64, "CCSD(T) on a cluster": -0.66, "HSE06-D3(BJ)": -0.83, "rev-vdW-DF2": -0.67, "RPBE": 0.24, "ωB97M-V on a cluster": -0.72}], "agreement": {"margin": 0.03, "all methods but CCSD(T) on a cluster and RPBE and ωB97M-V on a cluster": {"on_each_member's_sign": {"agree": 7, "disagree": 0}, "on_each_pair's_order": {"agree": 18, "disagree": 0, "too_close_to_tell": 3}}, "all methods": {"on_each_member's_sign": {"agree": 0, "disagree": 7}, "on_each_pair's_order": {"agree": 3, "disagree": 12, "too_close_to_tell": 6}}, "HSE06-D3(BJ) against r²SCAN+rVV10": {"on_each_member's_sign": {"agree": 7, "disagree": 0}, "on_each_pair's_order": {"agree": 18, "disagree": 0, "too_close_to_tell": 3}, "mean_difference": -0.153, "mean_absolute_difference_as_percent_of_the_mean_size": 29.1, "mean_absolute_difference_in_changes_between_members_as_percent_of_their_mean_size": 47.0}, "rev-vdW-DF2 against r²SCAN+rVV10": {"on_each_member's_sign": {"agree": 7, "disagree": 0}, "on_each_pair's_order": {"agree": 18, "disagree": 0, "too_close_to_tell": 3}, "mean_difference": -0.00714, "mean_absolute_difference_as_percent_of_the_mean_size": 5.2, "mean_absolute_difference_in_changes_between_members_as_percent_of_their_mean_size": 20.4}, "RPBE against r²SCAN+rVV10": {"on_each_member's_sign": {"agree": 0, "disagree": 7}, "on_each_pair's_order": {"agree": 5, "disagree": 12, "too_close_to_tell": 4}, "mean_difference": 0.734, "mean_absolute_difference_as_percent_of_the_mean_size": 139.7, "mean_absolute_difference_in_changes_between_members_as_percent_of_their_mean_size": 133.7}, "ωB97M-V on a cluster against r²SCAN+rVV10": {"on_each_member's_sign": {"agree": 7, "disagree": 0}, "on_each_pair's_order": {"agree": 18, "disagree": 0, "too_close_to_tell": 3}, "mean_difference": -0.0771, "mean_absolute_difference_as_percent_of_the_mean_size": 14.7, "mean_absolute_difference_in_changes_between_members_as_percent_of_their_mean_size": 30.9}, "CCSD(T) on a cluster against r²SCAN+rVV10": {"on_each_member's_sign": {"agree": 4, "disagree": 0}, "on_each_pair's_order": {"agree": 3, "disagree": 0, "too_close_to_tell": 3}, "mean_difference": 0.01, "mean_absolute_difference_as_percent_of_the_mean_size": 4.4, "mean_absolute_difference_in_changes_between_members_as_percent_of_their_mean_size": 53.7}}}, {"quantity": "the reaction energy, in eV", "methods_and_checks": [{"for": ["GeH₃SiH₃(g) → GeH₂SiH₃* + H*", "GeH₃SiH₃(g) → GeH₃* + SiH₃*", "Si(SiH₃)₄(g) → Si(SiH₃)₃* + SiH₃*", "SiF₄(g) → SiF₃* + F*", "SiH₂Br₂(g) → SiH₂Br* + Br*", "Si₂Cl₆(g) → Si₂Cl₅* + Cl*", "Si₃H₈(g) → Si₃H₇* + H*"], "about": "Plane-wave PAW DFT on slabs in VASP 6.6.1, with no zero-point terms. A learned potential proposed the structures, r²SCAN+rVV10 converged them, and any other method is a single point on those. This sort of step missed our check against measurements. Against 3 measured activation energies of hydrides' and HCl's sticking on Si(001) and Ge(001), with zero-point terms added and the lowest of our mechanisms for each, r²SCAN+rVV10 was off by 0.33 eV on average (98% of their mean size), and too low in each. On the same structures the error was 0.26 eV (77%) in HSE06-D3(BJ), 0.21 eV (62%) in rev-vdW-DF2, 0.19 eV (57%) in RPBE. An apparent activation energy of sticking is only a rough measure of the saddle's energy from the gas. These checks, and any counts of repeated searches, are from calculations in our DFT code, another code. On our DFT code's structures for 81 cases, VASP's barriers and energies differed from that code's by a mean 0.016 eV in r²SCAN+rVV10 (1.4% of their mean size), by 0.009 eV or less in HSE06-D3(BJ) and RPBE (under 1%), and by 0.031 eV in rev-vdW-DF2 (3%). In the 38 quickest of 64 cases that were repeated whole, r²SCAN+rVV10's values differed by a median 0.013 eV (1%). But three of those searches ended with another path or site, and had values up to fourfold, or 1.5 eV, apart. RPBE has no dispersion term, so can put a state that dispersion binds, as it does a large adsorbed molecule, far too high. The methods' agreement is therefore also counted without it. A value “on a cluster” is a hybrid's on the slab, corrected to the named method on a cluster that is cut from it, and so isn't independent of that hybrid's."}, {"for": ["Si₂Cl₆(g) → SiCl₃* + SiCl₃*"], "about": "Plane-wave PAW DFT on slabs in VASP 6.6.1, with no zero-point terms. A learned potential proposed the structures, r²SCAN+rVV10 converged them, and any other method is a single point on those. This sort of step missed our check against measurements. Against 3 measured activation energies of hydrides' and HCl's sticking on Si(001) and Ge(001), with zero-point terms added and the lowest of our mechanisms for each, r²SCAN+rVV10 was off by 0.33 eV on average (98% of their mean size), and too low in each. On the same structures the error was 0.26 eV (77%) in HSE06-D3(BJ), 0.21 eV (62%) in rev-vdW-DF2, 0.19 eV (57%) in RPBE. An apparent activation energy of sticking is only a rough measure of the saddle's energy from the gas. These checks, and any counts of repeated searches, are from calculations in our DFT code, another code. On our DFT code's structures for 81 cases, VASP's barriers and energies differed from that code's by a mean 0.016 eV in r²SCAN+rVV10 (1.4% of their mean size), by 0.009 eV or less in HSE06-D3(BJ) and RPBE (under 1%), and by 0.031 eV in rev-vdW-DF2 (3%). In the 38 quickest of 64 cases that were repeated whole, r²SCAN+rVV10's values differed by a median 0.013 eV (1%). But three of those searches ended with another path or site, and had values up to fourfold, or 1.5 eV, apart. RPBE has no dispersion term, so can put a state that dispersion binds, as it does a large adsorbed molecule, far too high. The methods' agreement is therefore also counted without it."}], "members": [{"member": "GeH₃SiH₃(g) → GeH₂SiH₃* + H*", "r²SCAN+rVV10": -2.67, "HSE06-D3(BJ)": -2.78, "rev-vdW-DF2": -2.44, "RPBE": -1.78}, {"member": "GeH₃SiH₃(g) → GeH₃* + SiH₃*", "note": "Its own record lists a doubt.", "r²SCAN+rVV10": -2.59, "CCSD(T) on a cluster": -2.69, "HSE06-D3(BJ)": -2.77, "rev-vdW-DF2": -2.38, "RPBE": -1.5, "ωB97M-V on a cluster": -2.67}, {"member": "Si(SiH₃)₄(g) → Si(SiH₃)₃* + SiH₃*", "r²SCAN+rVV10": -2.55, "HSE06-D3(BJ)": -2.89, "rev-vdW-DF2": -2.42, "RPBE": -0.82}, {"member": "SiF₄(g) → SiF₃* + F*", "r²SCAN+rVV10": -1.95, "HSE06-D3(BJ)": -1.94, "rev-vdW-DF2": -1.8, "RPBE": -1.25, "ωB97M-V on a cluster": -1.92}, {"member": "SiH₂Br₂(g) → SiH₂Br* + Br*", "r²SCAN+rVV10": -2.57, "CCSD(T) on a cluster": -2.69, "HSE06-D3(BJ)": -2.79, "rev-vdW-DF2": -2.42, "RPBE": -1.47, "ωB97M-V on a cluster": -2.68}, {"member": "Si₂Cl₆(g) → SiCl₃* + SiCl₃*", "r²SCAN+rVV10": -1.89, "HSE06-D3(BJ)": -2.15, "rev-vdW-DF2": -1.82, "RPBE": 0.0}, {"member": "Si₂Cl₆(g) → Si₂Cl₅* + Cl*", "r²SCAN+rVV10": -2.41, "HSE06-D3(BJ)": -2.66, "rev-vdW-DF2": -2.32, "RPBE": -0.89}, {"member": "Si₃H₈(g) → Si₃H₇* + H*", "r²SCAN+rVV10": -2.59, "HSE06-D3(BJ)": -2.77, "rev-vdW-DF2": -2.41, "RPBE": -1.6}], "agreement": {"margin": 0.03, "all methods but RPBE and CCSD(T) on a cluster and ωB97M-V on a cluster": {"on_each_member's_sign": {"agree": 8, "disagree": 0}, "on_each_pair's_order": {"agree": 17, "disagree": 4, "too_close_to_tell": 7}}, "all methods": {"on_each_member's_sign": {"agree": 7, "disagree": 0, "too_close_to_tell": 1}, "on_each_pair's_order": {"agree": 14, "disagree": 8, "too_close_to_tell": 6}}, "HSE06-D3(BJ) against r²SCAN+rVV10": {"on_each_member's_sign": {"agree": 8, "disagree": 0}, "on_each_pair's_order": {"agree": 17, "disagree": 4, "too_close_to_tell": 7}, "mean_difference": -0.191, "mean_absolute_difference_as_percent_of_the_mean_size": 8.1, "mean_absolute_difference_in_changes_between_members_as_percent_of_their_mean_size": 37.4}, "rev-vdW-DF2 against r²SCAN+rVV10": {"on_each_member's_sign": {"agree": 8, "disagree": 0}, "on_each_pair's_order": {"agree": 18, "disagree": 1, "too_close_to_tell": 9}, "mean_difference": 0.151, "mean_absolute_difference_as_percent_of_the_mean_size": 6.3, "mean_absolute_difference_in_changes_between_members_as_percent_of_their_mean_size": 20.3}, "RPBE against r²SCAN+rVV10": {"on_each_member's_sign": {"agree": 7, "disagree": 0, "too_close_to_tell": 1}, "on_each_pair's_order": {"agree": 21, "disagree": 3, "too_close_to_tell": 4}, "mean_difference": 1.24, "mean_absolute_difference_as_percent_of_the_mean_size": 51.6, "mean_absolute_difference_in_changes_between_members_as_percent_of_their_mean_size": 153.3}, "ωB97M-V on a cluster against r²SCAN+rVV10": {"on_each_member's_sign": {"agree": 3, "disagree": 0}, "on_each_pair's_order": {"agree": 2, "disagree": 0, "too_close_to_tell": 1}, "mean_difference": -0.0533, "mean_absolute_difference_as_percent_of_the_mean_size": 3.1, "mean_absolute_difference_in_changes_between_members_as_percent_of_their_mean_size": 21.9}, "CCSD(T) on a cluster against r²SCAN+rVV10": {"on_each_member's_sign": {"agree": 2, "disagree": 0}, "on_each_pair's_order": {"agree": 0, "disagree": 0, "too_close_to_tell": 1}, "mean_difference": -0.11, "mean_absolute_difference_as_percent_of_the_mean_size": 4.3, "mean_absolute_difference_in_changes_between_members_as_percent_of_their_mean_size": null}}}]}